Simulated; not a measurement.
{"series": "The ions of Mo(OH)ₙ, in the gas", "what_changes": "the number of OH ligands, n", "about": "These values are gathered from the members' own records, and the series may have further members that aren't given here. A pair of members is compared in the methods that have both. The methods disagree on it if two put it in opposite orders, each by more than any stated margin, and it's otherwise too close to tell if one is within that margin. Signs are counted likewise. A percentage is null where the mean size is within the margin. Agreement between methods doesn't show that they're right.", "quantities": [{"quantity": "the vertical ionisation energy, in eV", "methods_and_checks": ["Single points in PySCF, in a triple-zeta basis with diffuse functions (quadruple zeta for CCSD(T)), on ωB97X-D3(BJ) structures, with a shared spin–orbit shift and, unless the value is vertical, zero-point energy. A member may never have been made. The check that follows covers only the members that are marked as within it. On 24 measured vertical ionisation energies of transition metals' compounds (d⁰ and d¹⁰ halides and oxides, metallocenes and two carbonyls), ωB97M-V is off by a mean of 0.22 eV (2.3%), which passes the limit of 5% that was set beforehand, as do its trends."], "members": [{"member": "Mo(OH)", "ωB97M-V": 7.48, "PBE0-D3(BJ)": 7.66, "r²SCAN-D4": 7.85, "B2GP-PLYP-D3(BJ)": 7.53, "CCSD(T)": 7.65}, {"member": "Mo(OH)2", "ωB97M-V": 7.82, "PBE0-D3(BJ)": 7.92, "r²SCAN-D4": 7.99, "B2GP-PLYP-D3(BJ)": 7.87, "CCSD(T)": 7.98}, {"member": "Mo(OH)3", "ωB97M-V": 8.4, "PBE0-D3(BJ)": 8.37, "r²SCAN-D4": 8.14, "B2GP-PLYP-D3(BJ)": 8.31, "CCSD(T)": 8.4}, {"member": "Mo(OH)4", "ωB97M-V": 8.06, "PBE0-D3(BJ)": 7.94, "r²SCAN-D4": 7.62, "B2GP-PLYP-D3(BJ)": 7.76, "CCSD(T)": 7.89}], "agreement": {"margin": 0.05, "all methods": {"on_each_member's_sign": {"agree": 4, "disagree": 0}, "on_each_pair's_order": {"agree": 4, "disagree": 2}}, "PBE0-D3(BJ) against ωB97M-V": {"on_each_member's_sign": {"agree": 4, "disagree": 0}, "on_each_pair's_order": {"agree": 5, "disagree": 0, "too_close_to_tell": 1}, "mean_difference": 0.0325, "mean_absolute_difference_as_percent_of_the_mean_size": 1.4, "mean_absolute_difference_in_changes_between_members_as_percent_of_their_mean_size": 34.3}, "r²SCAN-D4 against ωB97M-V": {"on_each_member's_sign": {"agree": 4, "disagree": 0}, "on_each_pair's_order": {"agree": 4, "disagree": 2}, "mean_difference": -0.04, "mean_absolute_difference_as_percent_of_the_mean_size": 3.9, "mean_absolute_difference_in_changes_between_members_as_percent_of_their_mean_size": 95.3}, "B2GP-PLYP-D3(BJ) against ωB97M-V": {"on_each_member's_sign": {"agree": 4, "disagree": 0}, "on_each_pair's_order": {"agree": 5, "disagree": 1}, "mean_difference": -0.0725, "mean_absolute_difference_as_percent_of_the_mean_size": 1.5, "mean_absolute_difference_in_changes_between_members_as_percent_of_their_mean_size": 39.7}, "CCSD(T) against ωB97M-V": {"on_each_member's_sign": {"agree": 4, "disagree": 0}, "on_each_pair's_order": {"agree": 5, "disagree": 1}, "mean_difference": 0.04, "mean_absolute_difference_as_percent_of_the_mean_size": 1.6, "mean_absolute_difference_in_changes_between_members_as_percent_of_their_mean_size": 39.3}}}, {"quantity": "the adiabatic ionisation energy, in eV", "methods_and_checks": ["Single points in PySCF, in a triple-zeta basis with diffuse functions (quadruple zeta for CCSD(T)), on ωB97X-D3(BJ) structures, with a shared spin–orbit shift and, unless the value is vertical, zero-point energy. A member may never have been made. Each ion has the lowest form that any start reached. Other isomers weren't searched for, and may lie lower. The check that follows covers only the members that are marked as within it. On 23 measured adiabatic ionisation energies of transition metals' compounds (small oxides, carbonyls, Cp compounds and three monofluorides), ωB97M-V is off by a mean of 0.22 eV (2.9%), which passes the limit of 5% that was set beforehand, as do its trends."], "members": [{"member": "Mo(OH)", "ωB97M-V": 7.39, "PBE0-D3(BJ)": 7.57, "r²SCAN-D4": 7.76, "B2GP-PLYP-D3(BJ)": 7.46, "CCSD(T)": 7.58}, {"member": "Mo(OH)2", "ωB97M-V": 7.06, "PBE0-D3(BJ)": 7.08, "r²SCAN-D4": 7.02, "B2GP-PLYP-D3(BJ)": 6.96, "CCSD(T)": 7.02}, {"member": "Mo(OH)3", "note": "The singlet of Mo(OH)3⁺ lies too close to its triplet to be sure of its spin.", "ωB97M-V": 7.51, "PBE0-D3(BJ)": 7.5, "r²SCAN-D4": 7.37, "B2GP-PLYP-D3(BJ)": 7.42, "CCSD(T)": 7.53}, {"member": "Mo(OH)4", "ωB97M-V": 7.13, "PBE0-D3(BJ)": 7.01, "r²SCAN-D4": 6.84, "B2GP-PLYP-D3(BJ)": 6.95, "CCSD(T)": 7.08}], "agreement": {"margin": 0.05, "all methods": {"on_each_member's_sign": {"agree": 4, "disagree": 0}, "on_each_pair's_order": {"agree": 4, "disagree": 2}}, "PBE0-D3(BJ) against ωB97M-V": {"on_each_member's_sign": {"agree": 4, "disagree": 0}, "on_each_pair's_order": {"agree": 4, "disagree": 2}, "mean_difference": 0.0175, "mean_absolute_difference_as_percent_of_the_mean_size": 1.1, "mean_absolute_difference_in_changes_between_members_as_percent_of_their_mean_size": 57.8}, "r²SCAN-D4 against ωB97M-V": {"on_each_member's_sign": {"agree": 4, "disagree": 0}, "on_each_pair's_order": {"agree": 4, "disagree": 2}, "mean_difference": -0.025, "mean_absolute_difference_as_percent_of_the_mean_size": 2.9, "mean_absolute_difference_in_changes_between_members_as_percent_of_their_mean_size": 129.2}, "B2GP-PLYP-D3(BJ) against ωB97M-V": {"on_each_member's_sign": {"agree": 4, "disagree": 0}, "on_each_pair's_order": {"agree": 4, "disagree": 0, "too_close_to_tell": 2}, "mean_difference": -0.075, "mean_absolute_difference_as_percent_of_the_mean_size": 1.5, "mean_absolute_difference_in_changes_between_members_as_percent_of_their_mean_size": 47.2}, "CCSD(T) against ωB97M-V": {"on_each_member's_sign": {"agree": 4, "disagree": 0}, "on_each_pair's_order": {"agree": 5, "disagree": 0, "too_close_to_tell": 1}, "mean_difference": 0.03, "mean_absolute_difference_as_percent_of_the_mean_size": 1.0, "mean_absolute_difference_in_changes_between_members_as_percent_of_their_mean_size": 48.4}}}, {"quantity": "the adiabatic electron affinity, in eV", "methods_and_checks": ["Single points in PySCF, in a triple-zeta basis with diffuse functions (quadruple zeta for CCSD(T)), on ωB97X-D3(BJ) structures, with a shared spin–orbit shift and, unless the value is vertical, zero-point energy. A member may never have been made. Each ion has the lowest form that any start reached. Other isomers weren't searched for, and may lie lower. The check that follows covers only the members that are marked as within it. On 36 measured adiabatic electron affinities of transition metals' compounds (mostly oxides and carbonyls, with only two halides), ωB97M-V is off by a mean of 0.20 eV (9.8%), which passes the limit of 12% that was set beforehand, as do its trends."], "members": [{"member": "Mo(OH)", "ωB97M-V": 0.74, "PBE0-D3(BJ)": 0.5, "r²SCAN-D4": 0.49, "B2GP-PLYP-D3(BJ)": 0.64, "CCSD(T)": 0.8}, {"member": "Mo(OH)2", "note": "In the reference determinant of B2GP-PLYP-D3(BJ), Mo(OH)2⁻ is a mixture of spins (⟨S²⟩ is 4.06, against 3.75 for a pure quartet), which makes B2GP-PLYP-D3(BJ) less sure.", "ωB97M-V": 0.84, "PBE0-D3(BJ)": 0.59, "r²SCAN-D4": 0.52, "B2GP-PLYP-D3(BJ)": 0.72, "CCSD(T)": 0.87}, {"member": "Mo(OH)3", "note": "In the reference determinant of CCSD(T), Mo(OH)3⁻ is a mixture of spins (⟨S²⟩ is 2.20, against 2.00 for a pure triplet), which makes CCSD(T) and B2GP-PLYP-D3(BJ) less sure.", "ωB97M-V": 0.73, "PBE0-D3(BJ)": 0.65, "r²SCAN-D4": 0.72, "B2GP-PLYP-D3(BJ)": 0.68, "CCSD(T)": 0.85}, {"member": "Mo(OH)4", "note": "The doublet of Mo(OH)4⁻ lies too close to its quartet to be sure of its spin.", "ωB97M-V": 0.86, "PBE0-D3(BJ)": 0.71, "r²SCAN-D4": 0.68, "B2GP-PLYP-D3(BJ)": 0.77, "CCSD(T)": 0.91}], "agreement": {"margin": 0.05, "all methods": {"on_each_member's_sign": {"agree": 4, "disagree": 0}, "on_each_pair's_order": {"agree": 1, "disagree": 1, "too_close_to_tell": 4}}, "PBE0-D3(BJ) against ωB97M-V": {"on_each_member's_sign": {"agree": 4, "disagree": 0}, "on_each_pair's_order": {"agree": 3, "disagree": 1, "too_close_to_tell": 2}, "mean_difference": -0.18, "mean_absolute_difference_as_percent_of_the_mean_size": 22.7, "mean_absolute_difference_in_changes_between_members_as_percent_of_their_mean_size": 122.4}, "r²SCAN-D4 against ωB97M-V": {"on_each_member's_sign": {"agree": 4, "disagree": 0}, "on_each_pair's_order": {"agree": 1, "disagree": 1, "too_close_to_tell": 4}, "mean_difference": -0.19, "mean_absolute_difference_as_percent_of_the_mean_size": 24.0, "mean_absolute_difference_in_changes_between_members_as_percent_of_their_mean_size": 204.1}, "B2GP-PLYP-D3(BJ) against ωB97M-V": {"on_each_member's_sign": {"agree": 4, "disagree": 0}, "on_each_pair's_order": {"agree": 3, "disagree": 0, "too_close_to_tell": 3}, "mean_difference": -0.09, "mean_absolute_difference_as_percent_of_the_mean_size": 11.4, "mean_absolute_difference_in_changes_between_members_as_percent_of_their_mean_size": 44.9}, "CCSD(T) against ωB97M-V": {"on_each_member's_sign": {"agree": 4, "disagree": 0}, "on_each_pair's_order": {"agree": 3, "disagree": 0, "too_close_to_tell": 3}, "mean_difference": 0.065, "mean_absolute_difference_as_percent_of_the_mean_size": 8.2, "mean_absolute_difference_in_changes_between_members_as_percent_of_their_mean_size": 57.1}}}, {"quantity": "the peak of the total cross section for ionisation by electrons, in Å²", "methods_and_checks": ["The binary-encounter-Bethe (BEB) model, on PySCF's Hartree–Fock orbitals with its threshold moved to DFT's ionisation energy, or on G₀W₀'s levels from ωB97X-D3(BJ). Both have core potentials beyond Ne. On 1 measured peak cross section of a transition metal's compound, BEB on Hartree–Fock's levels is off by 0.30 Å² (2.0%), but that is too few to judge."], "members": [{"member": "Mo(OH)", "BEB on Hartree–Fock's levels": 7.44, "BEB on G₀W₀'s levels": 9.04}, {"member": "Mo(OH)2", "BEB on Hartree–Fock's levels": 8.54, "BEB on G₀W₀'s levels": 10.3}, {"member": "Mo(OH)3", "BEB on Hartree–Fock's levels": 9.79, "BEB on G₀W₀'s levels": 11.9}, {"member": "Mo(OH)4", "BEB on Hartree–Fock's levels": 11.1, "BEB on G₀W₀'s levels": 13.7}], "agreement": {"BEB on G₀W₀'s levels against BEB on Hartree–Fock's levels": {"on_each_member's_sign": {"agree": 4, "disagree": 0}, "on_each_pair's_order": {"agree": 6, "disagree": 0}, "mean_difference": 2.02, "mean_absolute_difference_as_percent_of_the_mean_size": 21.9, "mean_absolute_difference_in_changes_between_members_as_percent_of_their_mean_size": 27.4}}}, {"quantity": "the mean static electronic polarisability, in Å³", "methods_and_checks": ["ωB97M-V without its VV10 term, in PySCF, with all electrons in x2c-TZVPPall and diffuse functions. The polarisability is the electronic part alone, from the dipole in small static fields. The check that follows covers only the members that are marked as within it. On 16 measured polarisabilities (of hydrides, halides, three metallocenes and OsO4), ωB97M-V is off by a mean of 0.31 Å³ (3.6%), which passes the limit of 6% that was set beforehand, as do its trends."], "members": [{"member": "Mo(OH)", "ωB97M-V": 10.0}, {"member": "Mo(OH)2", "ωB97M-V": 8.55}, {"member": "Mo(OH)3", "ωB97M-V": 8.04}, {"member": "Mo(OH)4", "ωB97M-V": 8.71}]}]}